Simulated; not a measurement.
{"formula": "Pd7Se4", "space_group": "P2_12_12", "property": "phonon-limited electrical resistivity", "method": {"name": "Harmonic phonons and their coupling to the electrons by linear response in r²SCAN, without spin–orbit coupling, and then the Boltzmann equation, whose result our own script scales to the converged plasma energy", "program": "dft", "known_error": "In our tests it gave 0.35 to 1.6 times the measured resistivities of 37 compounds, and typically 0.85 times."}, "notes": ["The mesh of phonons stands for a supercell 13 Å wide. The electrons' smearing of 0.4 eV, with which the phonons were calculated, can hide a weak charge-density wave. For the sums over the Fermi surface, the phonons and their coupling were interpolated onto a much denser mesh.", "The resistivity that is given without an axis is the inverse of the conductivity's mean over directions, the mean free path is a mean too, and the plasma energy a root mean square.", "In our tests on 20 superconductors, λ in r²SCAN was typically 1.5 times the value inferred from experiment."], "caution": "Some of these results are doubtful; see the notes after them.", "values": {"resistivity_300K_microohm_cm": 93, "resistivity_by_axis_300K_microohm_cm": {"a": 110, "b": 110, "c": 71}, "resistivity_rise_300K_percent_per_K": 0.35, "resistivity_77K_microohm_cm": 18, "resistivity_of_8nm_wire_along_best_of_three_axes_300K_microohm_cm": 91, "current_weighted_mean_free_path_300K_nm": 3.3, "drude_lifetime_300K_fs": 9.9, "electronic_thermal_conductivity_by_wiedemann_franz_300K_W_per_m_K": 7.9, "plasma_energy_eV": 2.3, "plasma_energy_by_axis_eV": {"a": 2.0, "b": 2.2, "c": 2.7}, "root_mean_square_fermi_speed_1e6_m_per_s": 0.29, "states_of_both_spins_at_fermi_level_per_eV_per_atom": 0.44, "electron_phonon_coupling_lambda": 0.4, "transport_electron_phonon_coupling": 0.41, "phonon_energy_below_which_half_of_the_transport_coupling_lies_meV": 11, "phonon_energy_below_which_half_of_the_resistivity_at_77K_lies_meV": 9.7}, "structure": {"cell": {"a": 7.038, "b": 10.36, "c": 5.3}, "sites": [["Pd", "2a", 0, 0, 0.177], ["Pd", "4c", 0.0865, 0.2263, 0.4935], ["Pd", "4c", 0.1259, 0.6328, 0.8378], ["Pd", "4c", 0.1888, 0.4172, 0.1482], ["Se", "2a", 0, 0, 0.6717], ["Se", "2b", 0, 0.5, 0.4999], ["Se", "4c", 0.1746, 0.7803, 0.1843]], "relaxed_in": "r²SCAN", "starting_structure": "a calculated one from the Materials Project"}, "ground_state": {"method": "r²SCAN", "program": "dft", "energy_above_hull_meV_per_atom": 0, "magnetic_order": "none"}, "notes_on_the_results": {"notes": ["In μΩ cm, the resistivity is 1207 times the transport coupling, λ_tr, over the square of the plasma energy in eV, times 0.97 for how fully 300 K excites the phonons, and times 1.02 for the rest: the current favours the states that scatter least, and the bands change within kT of the Fermi level. The rise with temperature and the value at 77 K are by Ziman's formula, which at 77 K lay 10 to 80% above the full Boltzmann equation in our tests.", "The wire is a square one along c, the best of three directions at right angles, whose walls scatter every electron diffusely. Wires in other directions may differ: in our two tests on cubic metals, they gave up to 7% more in NiAl, and about twice as much in ReO₃.", "The mean free path isn't scaled to the converged plasma energy, and its convergence with the mesh for the Fermi surface wasn't checked. With an eighth of the points on the mesh for the Fermi surface, the resistivity comes out within 1%, and the wire's differs by under 1%. The full mesh's density of states is within 3% of the converged one. The phonons' own mesh wasn't refined. At q = (0, 0.5, 0), q = (0, 0.5, 0.5), q = (0.5, 0, 0), q = (0.5, 0, 0.5), q = (0.5, 0.5, 0) and q = (0.5, 0.5, 0.5) in the reciprocal axes of the cell that is given, where a distortion would double the primitive cell, the phonons are merely interpolated, so an instability there could be missed."]}, "run_times": {"this_property": ["r²SCAN single point (22 atoms, 36 k-points): 19 s on 4 vCPUs (AMD EPYC).", "r²SCAN single point (22 atoms, 240 k-points): 30 s on 16 vCPUs (AMD EPYC).", "r²SCAN relaxation (22 atoms, 108 k-points, 2 steps): 24 s on 16 vCPUs (AMD EPYC).", "r²SCAN DFPT electron–phonon coupling with its ground state, Boltzmann resistivity and Eliashberg equations (22 atoms, 108 k-points, 4-point q-mesh, 2,048-point fine k- and q-mesh): 3.7 h on 60 vCPUs (Intel Xeon).", "Together these used 221 vCPU-hours."]}}